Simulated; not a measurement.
{"formula": "NiRuIr3", "space_group": "P2_1/m", "property": "Mössbauer parameters", "of": {"nucleus": "193Ir"}, "method": {"name": "r²SCAN", "program": "dft", "known_error": "These runs use the DFT code's usual PAW data, as the ground state did."}, "notes": ["The hyperfine field rests on the calculated magnetic order, leaves out its orbital and dipolar parts, which can be as large, and isn't given as a value. It has hardly been tested at this nucleus, and may be several times off.", "Spin–orbit coupling is left out, which can move the gradients at and beside Ir. In our tests it moved some heavy elements' by next to nothing, and Bi's in Bi₂Se₃ by over half.", "The gradients are those of the magnetic state, whose order, uneven filling of the orbitals or slight distortion can give a site a gradient or an asymmetry that the structure's symmetry forbids.", "Where the asymmetry is near 1, the signs and Vzz's axis say little."], "caution": "The crystal's structure or ground state is in some doubt; see the notes after the results.", "structure": {"cell": {"a": 4.665, "b": 4.296, "c": 7.104, "beta": 109.11}, "sites": [["Ni", "2e", 0.2376, 0.25, 0.3017], ["Ru", "2e", 0.4413, 0.25, 0.6982], ["Ir", "2e", 0.0283, 0.25, 0.8957], ["Ir", "2e", 0.6334, 0.25, 0.1023], ["Ir", "2e", 0.8293, 0.25, 0.5029]], "relaxed_in": "r²SCAN", "starting_structure": "a calculated one from the Alexandria database"}, "values": {"sites": {"Ir1": {"isomer_shift_mm_per_s": 0.38, "quadrupole_splitting_mm_per_s": 0.49, "Vzz_1e21_V_per_m2": 2.88, "asymmetry": 0.84, "Vzz_axis": "along b", "contact_hyperfine_field_T": null}, "Ir2": {"isomer_shift_mm_per_s": 0.47, "quadrupole_splitting_mm_per_s": 0.32, "Vzz_1e21_V_per_m2": 2.04, "asymmetry": 0.14, "Vzz_axis": "along a", "contact_hyperfine_field_T": null}, "Ir3": {"isomer_shift_mm_per_s": 0.55, "quadrupole_splitting_mm_per_s": -0.58, "Vzz_1e21_V_per_m2": -3.72, "asymmetry": 0.19, "Vzz_axis": "at 87° to its shortest bond (to Ru)", "contact_hyperfine_field_T": null}}, "mean_isomer_shift_mm_per_s": 0.47}, "ground_state": {"method": "r²SCAN", "program": "dft", "energy_above_hull_meV_per_atom": 83, "magnetic_order": "ferromagnetic", "kind_of_order_is_decided_in_this_method": false}, "notes_on_the_results": {"notes": ["The parameters are for atoms at rest. Velocities are for the γ ray of 73 keV. The splitting has the sign of eQVzz, for the ground level's tabulated quadrupole moment Q of +751 mb (Stone, IAEA, INDC(NDS)-0833, 2021). A site's number counts its element's sites in the structure's order.", "At Ir1 the calculation gives a contact hyperfine field of −13.7 T, counted as positive along the crystal's net spin moment.", "At Ir2 the calculation gives a contact hyperfine field of −11.5 T, counted as positive along the crystal's net spin moment.", "At Ir3 the calculation gives a contact hyperfine field of −20.4 T, counted as positive along the crystal's net spin moment.", "By Löwdin's projections in the DFT code, Ir1's d orbitals hold 7.88 electrons, and dxy + dx²−y² − (dxz + dyz)/2 − dz² is +0.04, with z along the axis of Vzz; Ir2's d orbitals hold 7.86 electrons, and dxy + dx²−y² − (dxz + dyz)/2 − dz² is −0.08, with z along the axis of Vzz; Ir3's d orbitals hold 7.88 electrons, and dxy + dx²−y² − (dxz + dyz)/2 − dz² is +0.01, with z along the axis of Vzz. These counts move charge from anions to cations, so they compare only between sites with like neighbours, and to about 0.03 electron. A positive imbalance makes Vzz more positive, but uneven p orbitals, which aren't counted, often outweigh it.", "The isomer shift is against Ir metal, from the density at the nucleus by a straight line that is fitted to the measured shifts of 7 sites. So few sites make the known error itself unsure, and five of them are complex ions, which we calculated in salts of our own choice.", "The remaining notes are on the crystal's structure and ground state.", "The magnetic order is undecided, since the lowest states are too close to rank with confidence. DFT often gives a metal weak moments that the real one lacks, so this one's may not be real."]}, "run_times": {"this_property": ["r²SCAN single point with electric field gradients (10 atoms, 2,808 k-points, spin-polarised): 3.7 min on 16 vCPUs (Intel Xeon).", "r²SCAN single point with electric field gradients on a coarser k-mesh as a check (10 atoms, 1,400 k-points, spin-polarised): 2.9 min on 16 vCPUs (Intel Xeon).", "r²SCAN single point (10 atoms, 640 k-points, spin-polarised): 90 s on 16 vCPUs (Intel Xeon).", "Together these used 2.2 vCPU-hours."]}}